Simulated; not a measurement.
{"material": "amorphous SiO₂/largely crystalline HfO₂ with an oxide layer of 50% Ba and 50% Mg", "family": "dipole layers between amorphous silica and largely crystalline hafnia", "design": {"dopant": "Ba", "codopant": "Mg", "share": 50}, "added_cations_1e14_per_cm2": {"Ba": 3.63, "Mg": 3.63}, "method": "Learned potentials made this structure. NEP89 quenched the two films, and PET-MAD relaxed them, and then, with every mass set to 25 u, melted the middle of the stack at 5000 K, held it at 3200 K for 4.5 ps, cooled it to 1400 K in 9 ps and then to 100 K, and relaxed it. r²SCAN at 500 eV (PAW, Γ point, dipole correction) then relaxed it for up to 12 steps, towards 0.12 eV/Å. Atoms tagged 0 stayed where the potentials put them, and those tagged 2 moved as one body. The undoped stacks' and crystalline oxides' values were calculated beforehand in the DFT code, with the same PAW files. A threshold shift is the vacuum step of a blank, which is the same stack with a layer of HfO₂, less this stack's.", "check_against_measurements": "This method missed its check: for six elements, differences between mean shifts were 0.32 V off, where 0.25 was allowed and predicting no change gives 0.44. That supports a large change's direction, and not its size. The other quantities are unchecked. No measured shift was compared for Ba.", "limits": "There is no silicon channel, gate metal or fixed charge, and the layer was put at the interface by hand. The potentials have no explicit long-range electrostatics. PET-MAD's energies favour large dipoles more than r²SCAN's do, so it probably exaggerates differences between layers. The slab's free faces can set its gap. The melt's height is fixed by an assumed volume for each oxide, which the added thickness mostly repeats.", "note": "This is one small glass. Its step scatters from glass to glass by 0.6 to 1.2 V, depending on the layer, so only the mean of many is a prediction. A state's shares are as the DFT code divides it among the atoms, and another division would give other shares.", "zero_of_the_shifts": "The blank only adds HfO₂ to HfO₂, which should shift nothing, yet its vacuum step lies 0.26 ± 0.05 V from that of the stack with no layer, for an unknown cause. So the zero of these shifts is unsure by about that much, and those from the blank were mostly more negative than the measured ones.", "threshold_shift_of_all_cells_V": {"mean": -0.983, "standard_error": 0.074, "cells": 128, "mean_from_the_stack_with_no_layer": -0.718}, "r2SCAN": {"vacuum_step_hafnia_less_silica_eV": -1.877, "slab_gap_eV": 3.389, "highest_filled_state_shares": {"O": 0.95, "Si": 0.04, "Hf": 0.0, "Ba": 0.01, "Mg": 0.0}, "lowest_empty_state_shares": {"O": 0.43, "Si": 0.0, "Hf": 0.57, "Ba": 0.0, "Mg": 0.0}, "threshold_shift_V": 0.101, "largest_force_left_eV_per_angstrom": 0.066, "dopants": {"Ba": {"effective_coordination_number": 4.72, "oxygen_bond_angstrom": 2.693, "share_of_its_oxygens_on_Si": 0.9, "share_of_its_oxygens_on_Hf": 0.2}, "Mg": {"effective_coordination_number": 4.1, "oxygen_bond_angstrom": 2.031, "share_of_its_oxygens_on_Si": 0.75, "share_of_its_oxygens_on_Hf": 0.31}}, "Si_O_Si_bridges": 38, "oxygens_on_one_Si": 20, "O_O_bonds": 0}, "structure_from_the_learned_potentials": {"cell_angstrom": [10.5, 10.5, 29.0], "elements": "O O Si O Si Si Si O O O O Si O O O O O O O Si O Si O Si O Si Si O O Si O Si O O O O O Si O O Si O Si Si O O Si O O O O Si Si O O O Si O Si O O O O O O O O Si O Si Si O O O O O Hf O O Hf Hf Hf O O Hf O O O O O Hf O O Hf Hf Hf Hf O O O O O Hf O Hf O O O Hf O O O O O O O Hf Hf Hf Hf Hf O Hf Hf O O O O O O Hf O O Hf O O O Hf O O Hf O O O O O O Ba Mg Ba O Mg O Mg Ba Mg O O Ba O", "tags": "1010111001001001011010101001001001000011101110100000010011100111011000101121211111112112222112121211112112212112222211111121211111112111122111111111111111111111", "positions_angstrom": [[3.641, 1.412, 9.857], [4.858, 1.587, 7.477], [4.851, 6.674, 9.393], [4.294, 5.002, 6.555], [9.361, 3.164, 12.205], [3.175, 1.284, 13.521], [1.336, 8.388, 14.556], [9.667, 4.363, 5.959], [8.791, 8.791, 8.103], [9.098, 1.562, 12.488], [9.619, 6.216, 7.623], [8.195, 3.984, 6.58], [3.932, 5.728, 10.239], [8.882, 0.385, 5.008], [7.023, 5.058, 6.224], [9.384, 3.318, 10.559], [2.601, 3.229, 5.744], [4.059, 0.175, 12.673], [6.958, 2.258, 10.265], [2.325, 1.642, 5.844], [0.064, 9.177, 13.974], [7.65, 1.052, 5.854], [1.325, 6.785, 13.996], [9.894, 7.629, 8.359], [2.812, 8.967, 14.118], [5.708, 5.776, 6.812], [1.197, 8.036, 6.083], [8.057, 4.146, 12.734], [0.794, 8.129, 7.681], [0.125, 5.529, 6.529], [5.724, 7.784, 10.235], [8.999, 10.402, 8.108], [2.305, 1.253, 7.447], [3.225, 5.302, 13.123], [0.942, 1.291, 5.102], [7.701, 0.554, 7.406], [5.988, 5.991, 8.4], [3.509, 1.893, 8.354], [7.38, 2.659, 15.488], [7.005, 6.636, 12.295], [4.368, 4.151, 13.143], [0.524, 9.231, 5.231], [6.293, 8.073, 11.709], [3.633, 9.071, 12.698], [0.107, 3.798, 12.948], [8.339, 3.732, 8.177], [2.592, 5.88, 14.541], [3.242, 3.494, 8.364], [4.696, 9.592, 6.92], [5.389, 7.23, 6.15], [7.774, 2.646, 5.801], [4.857, 0.524, 6.219], [4.173, 8.086, 6.828], [7.357, 4.88, 10.311], [3.883, 7.493, 8.322], [3.593, 0.827, 5.235], [7.965, 3.468, 9.744], [5.058, 8.264, 12.776], [7.017, 5.058, 11.87], [1.544, 5.079, 7.189], [6.196, 0.616, 5.32], [7.317, 9.301, 11.832], [3.853, 2.654, 12.733], [10.318, 7.533, 9.892], [0.556, 6.672, 5.462], [9.282, 0.349, 9.611], [1.642, 1.164, 13.188], [10.387, 0.167, 5.588], [2.803, 8.039, 5.967], [2.924, 4.26, 6.959], [8.078, 1.228, 15.891], [10.269, 0.291, 7.198], [5.232, 2.73, 20.317], [8.562, 0.934, 21.213], [6.111, 4.53, 22.168], [7.432, 6.448, 19.471], [1.836, 6.276, 23.145], [5.027, 6.28, 20.692], [4.97, 4.218, 14.6], [1.388, 6.306, 19.533], [6.589, 6.768, 17.625], [3.553, 1.204, 17.117], [7.382, 4.163, 17.829], [8.523, 8.008, 21.173], [9.521, 1.028, 22.923], [7.786, 2.644, 19.738], [9.607, 1.319, 15.418], [6.109, 1.029, 22.175], [8.307, 2.777, 23.27], [3.166, 8.028, 23.106], [6.999, 6.282, 21.55], [4.83, 3.052, 17.123], [2.178, 6.211, 17.709], [1.836, 9.773, 23.148], [4.08, 8.034, 21.207], [7.0, 2.779, 21.55], [1.545, 2.786, 19.432], [8.305, 6.272, 23.265], [9.893, 6.234, 18.584], [8.015, 8.204, 17.405], [2.193, 2.754, 17.47], [0.561, 4.508, 20.018], [9.523, 4.528, 22.91], [0.561, 8.089, 19.935], [6.339, 4.277, 15.973], [3.162, 1.026, 23.096], [0.084, 2.77, 22.207], [2.638, 9.944, 17.522], [6.999, 9.78, 21.553], [8.486, 4.614, 21.144], [2.589, 6.237, 21.266], [8.305, 9.774, 23.276], [0.084, 6.275, 22.209], [0.083, 9.774, 22.218], [6.109, 8.03, 22.177], [0.796, 4.523, 23.983], [4.052, 4.555, 21.197], [4.046, 0.986, 21.203], [6.261, 2.388, 18.414], [9.04, 4.486, 19.179], [3.284, 4.569, 17.206], [7.276, 10.377, 15.584], [9.521, 8.028, 22.919], [9.084, 8.147, 19.146], [3.164, 4.53, 23.095], [3.035, 8.04, 19.297], [0.628, 1.048, 20.006], [2.589, 9.802, 21.25], [7.287, 6.007, 15.836], [5.069, 5.474, 17.325], [3.195, 7.941, 17.116], [5.05, 9.77, 20.702], [0.796, 1.028, 23.992], [9.198, 0.979, 19.238], [10.14, 9.84, 18.486], [3.591, 6.693, 15.503], [3.107, 4.406, 19.318], [1.835, 2.775, 23.143], [0.795, 8.022, 23.99], [7.66, 9.824, 19.531], [1.622, 9.824, 19.343], [5.276, 8.26, 17.342], [10.043, 2.824, 18.491], [2.69, 2.796, 21.3], [7.912, 1.261, 17.586], [1.404, 8.247, 16.148], [3.526, 1.302, 15.122], [1.56, 6.005, 11.009], [5.018, 2.321, 10.935], [1.391, 10.046, 10.008], [5.543, 4.308, 12.031], [8.055, 0.536, 11.096], [2.685, 8.574, 11.519], [10.41, 0.657, 13.762], [8.15, 8.264, 14.495], [6.7, 9.793, 17.494], [3.068, 1.145, 19.365], [2.169, 4.588, 15.44], [10.205, 3.869, 15.405], [5.354, 0.69, 17.888]]}, "structure_after_r2SCAN": {"cell_angstrom": [10.5, 10.5, 29.0], "elements": "O O Si O Si Si Si O O O O Si O O O O O O O Si O Si O Si O Si Si O O Si O Si O O O O O Si O O Si O Si Si O O Si O O O O Si Si O O O Si O Si O O O O O O O O Si O Si Si O O O O O Hf O O Hf Hf Hf O O Hf O O O O O Hf O O Hf Hf Hf Hf O O O O O Hf O Hf O O O Hf O O O O O O O Hf Hf Hf Hf Hf O Hf Hf O O O O O O Hf O O Hf O O O Hf O O Hf O O O O O O Ba Mg Ba O Mg O Mg Ba Mg O O Ba O", "tags": "1010111001001001011010101001001001000011101110100000010011100111011000101121211111112112222112121211112112212112222211111121211111112111122111111111111111111111", "positions_angstrom": [[3.652, 1.409, 9.855], [4.858, 1.587, 7.477], [4.874, 6.702, 9.389], [4.294, 5.002, 6.555], [9.413, 3.2, 12.201], [3.326, 1.336, 13.482], [1.48, 8.474, 14.541], [9.667, 4.363, 5.959], [8.791, 8.791, 8.103], [9.154, 1.598, 12.489], [9.619, 6.216, 7.623], [8.195, 3.984, 6.58], [3.984, 5.768, 10.276], [8.882, 0.385, 5.008], [7.023, 5.058, 6.224], [9.423, 3.328, 10.553], [2.601, 3.229, 5.744], [4.18, 0.238, 12.591], [6.992, 2.284, 10.273], [2.325, 1.642, 5.844], [0.195, 9.236, 13.957], [7.65, 1.052, 5.854], [1.48, 6.872, 13.986], [9.894, 7.629, 8.359], [2.936, 9.064, 14.063], [5.708, 5.776, 6.812], [1.197, 8.036, 6.083], [8.124, 4.207, 12.719], [0.794, 8.129, 7.681], [0.125, 5.529, 6.529], [5.769, 7.835, 10.18], [8.999, 10.402, 8.108], [2.305, 1.253, 7.447], [3.342, 5.356, 13.086], [0.942, 1.291, 5.102], [7.701, 0.554, 7.406], [5.988, 5.991, 8.4], [3.509, 1.893, 8.354], [7.592, 2.73, 15.412], [7.059, 6.68, 12.242], [4.484, 4.206, 13.115], [0.524, 9.231, 5.231], [6.347, 8.107, 11.649], [3.718, 9.144, 12.621], [0.175, 3.833, 12.92], [8.339, 3.732, 8.177], [2.76, 5.98, 14.496], [3.242, 3.494, 8.364], [4.696, 9.592, 6.92], [5.389, 7.23, 6.15], [7.774, 2.646, 5.801], [4.857, 0.524, 6.219], [4.173, 8.086, 6.828], [7.439, 4.917, 10.28], [3.883, 7.493, 8.322], [3.593, 0.827, 5.235], [8.005, 3.48, 9.741], [5.12, 8.308, 12.716], [7.094, 5.103, 11.828], [1.544, 5.079, 7.189], [6.196, 0.616, 5.32], [7.383, 9.326, 11.796], [3.968, 2.713, 12.705], [10.328, 7.547, 9.892], [0.556, 6.672, 5.462], [9.306, 0.366, 9.602], [1.786, 1.239, 13.2], [10.387, 0.167, 5.588], [2.803, 8.039, 5.967], [2.924, 4.26, 6.959], [8.309, 1.31, 15.808], [10.269, 0.291, 7.198], [5.547, 2.872, 20.214], [8.873, 1.081, 21.105], [6.427, 4.671, 22.06], [7.737, 6.561, 19.365], [2.152, 6.417, 23.036], [5.342, 6.421, 20.586], [5.106, 4.28, 14.572], [1.684, 6.44, 19.452], [6.892, 6.872, 17.508], [3.849, 1.332, 17.044], [7.701, 4.293, 17.684], [8.841, 8.136, 21.062], [9.837, 1.168, 22.814], [8.097, 2.791, 19.629], [9.84, 1.401, 15.368], [6.425, 1.17, 22.067], [8.623, 2.918, 23.161], [3.482, 8.169, 22.998], [7.315, 6.423, 21.441], [5.121, 3.169, 17.048], [2.516, 6.342, 17.657], [2.152, 9.914, 23.04], [4.389, 8.178, 21.101], [7.316, 2.919, 21.442], [1.853, 2.921, 19.338], [8.621, 6.412, 23.157], [10.206, 6.365, 18.485], [8.302, 8.316, 17.304], [2.492, 2.877, 17.385], [0.857, 4.638, 19.928], [9.839, 4.669, 22.802], [0.864, 8.227, 19.842], [6.601, 4.396, 15.828], [3.478, 1.166, 22.988], [0.401, 2.91, 22.098], [2.933, 10.072, 17.429], [7.316, 9.92, 21.445], [8.799, 4.75, 21.039], [2.904, 6.375, 21.166], [8.621, 9.914, 23.167], [0.4, 6.416, 22.101], [0.399, 9.914, 22.11], [6.425, 8.17, 22.068], [1.112, 4.664, 23.874], [4.368, 4.693, 21.09], [4.361, 1.126, 21.096], [6.574, 2.52, 18.296], [9.34, 4.619, 19.07], [3.582, 4.694, 17.103], [7.488, 10.474, 15.506], [9.838, 8.169, 22.81], [9.389, 8.277, 19.028], [3.48, 4.67, 22.986], [3.339, 8.194, 19.208], [0.932, 1.184, 19.913], [2.904, 9.944, 21.151], [7.541, 6.127, 15.692], [5.378, 5.587, 17.191], [3.467, 8.073, 17.014], [5.365, 9.91, 20.6], [1.112, 1.169, 23.883], [9.514, 1.116, 19.131], [10.444, 9.974, 18.391], [3.81, 6.787, 15.413], [3.419, 4.529, 19.22], [2.151, 2.915, 23.034], [1.111, 8.163, 23.882], [7.963, 9.947, 19.434], [1.922, 9.953, 19.244], [5.561, 8.354, 17.238], [10.354, 2.956, 18.387], [3.002, 2.933, 21.201], [8.199, 1.37, 17.499], [1.624, 8.342, 16.132], [3.762, 1.364, 15.057], [1.608, 6.07, 11.027], [5.06, 2.316, 10.904], [1.419, 10.035, 9.883], [5.634, 4.352, 11.99], [8.092, 0.58, 11.085], [2.744, 8.648, 11.468], [10.552, 0.717, 13.696], [8.258, 8.354, 14.333], [6.964, 9.89, 17.42], [3.374, 1.278, 19.268], [2.355, 4.708, 15.421], [10.445, 3.911, 15.399], [5.652, 0.817, 17.821]]}, "run_times": ["melt and quench of 2 cells with the learned potential PET-MAD, 64 runs (160 atoms): 2,010 to 4,848 s each on 4 vCPUs (AMD EPYC, Intel Xeon).", "r²SCAN relaxation, 128 runs (160 atoms): 110 to 1,041 s each on 16 vCPUs (AMD EPYC, Intel Xeon).", "HSE06 single point, 4 runs (160 atoms): 398 to 559 s each on 16 vCPUs (AMD EPYC)."]}